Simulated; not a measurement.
{"formula": "NbOBr3", "space_group": "P-42_1m", "property": "lattice thermal conductivity", "of": {"temperature_K": 300}, "method": {"name": "the phonons' Boltzmann equation with three-phonon, four-phonon and isotope scattering, and wave-like tunnelling between branches, on forces from r²SCAN+rVV10", "program": "The DFT code, phono3py 4.13 and FourPhonon 1.3, with our own scripts for the force constants", "known_error": "In our test of r²SCAN+rVV10 near 300 K on 14 crystals of layers or chains, and none of molecules, it was typically a factor of 1.4 from the measured value, and mostly too high."}, "notes": ["The crystal is taken as perfectly ordered, and any mixing of its elements on one kind of site, as in a solid solution, would usually lower the conductivity, and greatly if their masses differ widely.", "The conductivity is a mean over directions, for the perfect lattice as it is at 0 K, whether or not that survives to this temperature.", "The force constants were fitted to the forces in 70 randomly displaced supercells, with Born charges found by perturbation theory with r²SCAN.", "Across weak bonds the value is the least sure: in three layered crystals, other random supercells moved it by 11 to 24%, and the ratio of the best direction to the worst by up to 37%.", "The strongest bonds set the cubic forces' share, which says little of a loosely held atom.", "The carriers' medians are weighted by the heat that each mode carries, and that of the free path needn't be the product of the other two. These medians follow whichever modes still carry the heat, so more scattering can raise them.", "The carriers' speed along a direction is only its part that way, and the figures that name no direction are of the mean.", "Branches are counted from the lowest at each wavevector.", "The phonons' mesh has 325 wavevectors, and a listed mode's share of the heat is that of all its equivalent wavevectors together. The modes nearest Γ also stand for the longer waves that the mesh misses, so their shares, and those of the lowest frequencies, depend on the mesh. The four-phonon rates are sampled at random, so the lifetime and share of a mode that is scattered mostly that way can be far off.", "Tunnelling between branches is in the conductivity, and is left out of the shares of the heat and of the medians.", "An element's sites are numbered in the order in which the structure lists them.", "Wavevectors q are in the reciprocal axes of the conventional cell.", "The remaining notes are on the crystal's structure and ground state.", "The gap of a halide in r²SCAN+rVV10 is typically 25 to 35% too narrow, by our tests."], "values": {"conductivity_W_per_m_K": 2.1, "conductivity_by_axis_W_per_m_K": {"a": 0.44, "b": 0.44, "c": 5.5}, "isotopically_pure_conductivity_W_per_m_K": 2.2, "conductivity_in_100_nm_grains_W_per_m_K": 1.9, "conductivity_by_axis_within_one_100_nm_grain_W_per_m_K": {"a": 0.37, "b": 0.37, "c": 4.9}, "frequency_below_which_heat_is_carried_in_100_nm_grains_cm-1": {"50%": 245, "90%": 788}, "percent_of_heat_by_the_lowest_three_branches_in_100_nm_grains": 11, "lattice_thermal_diffusivity_mm2_per_s": 1.5, "isochoric_heat_capacity_MJ_per_m3_K": 1.44, "heat_carriers": {"median_free_path_nm": 9.0, "median_speed_km_per_s": 3.8, "median_lifetime_ps": 1.7, "percent_of_heat_capacity_that_carries_half_the_heat": 2.3}, "heat_carriers_along_the_best_direction": {"median_speed_km_per_s": 4.4, "median_lifetime_ps": 1.5, "percent_of_heat_capacity_that_carries_half_the_heat": 1.4}, "heat_carriers_along_the_worst_direction": {"median_speed_km_per_s": 1.1, "median_lifetime_ps": 7.7, "percent_of_heat_capacity_that_carries_half_the_heat": 0.26}, "frequency_below_which_heat_is_carried_cm-1": {"50%": 222, "90%": 788}, "percent_of_heat_by_frequency_cm-1": {"0 to 100": 37, "100 to 200": 10, "200 to 300": 12, "300 to 400": 2, "400 to 500": 0, "500 to 600": 0, "600 to 700": 9, "700 to 800": 23, "800 to 900": 8}, "percent_of_heat_by_branch": {"1": 6, "2": 5, "3": 2, "4": 8, "5": 3, "6": 1, "7 to 60": 74}, "modes_that_carry_the_most_heat": [{"branch": 4, "at": "q = (1/5, 0, 1/13)", "equivalent_wavevectors": 8, "frequency_cm-1": 33, "speed_km_per_s": 4.4, "lifetime_ps": 12, "percent_of_heat": 3.6}, {"branch": 60, "at": "q = (1/5, 1/5, 1/13)", "equivalent_wavevectors": 8, "frequency_cm-1": 717, "speed_km_per_s": 21, "lifetime_ps": 1.2, "percent_of_heat": 2.7}, {"branch": 60, "at": "q = (2/5, 1/5, 1/13)", "equivalent_wavevectors": 16, "frequency_cm-1": 680, "speed_km_per_s": 15, "lifetime_ps": 0.93, "percent_of_heat": 2.5}, {"branch": 59, "at": "q = (2/5, 1/5, 2/13)", "equivalent_wavevectors": 16, "frequency_cm-1": 747, "speed_km_per_s": 13, "lifetime_ps": 1.5, "percent_of_heat": 2.3}, {"branch": 4, "at": "q = (0, 0, 1/13)", "equivalent_wavevectors": 2, "frequency_cm-1": 31, "speed_km_per_s": 4.6, "lifetime_ps": 19, "percent_of_heat": 1.9}, {"branch": 4, "at": "q = (1/5, 1/5, 1/13)", "equivalent_wavevectors": 8, "frequency_cm-1": 34, "speed_km_per_s": 3.9, "lifetime_ps": 8.6, "percent_of_heat": 1.8}, {"branch": 60, "at": "q = (2/5, 0, 1/13)", "equivalent_wavevectors": 8, "frequency_cm-1": 688, "speed_km_per_s": 17, "lifetime_ps": 1.1, "percent_of_heat": 1.6}, {"branch": 5, "at": "q = (2/5, 1/5, 1/13)", "equivalent_wavevectors": 16, "frequency_cm-1": 37, "speed_km_per_s": 3.4, "lifetime_ps": 5.3, "percent_of_heat": 1.4}], "heat_capacity_weighted_anharmonic_linewidth_percent_of_frequency": 2.4, "cubic_forces_at_classical_thermal_displacements_percent_of_harmonic": 18, "four_phonon_percent_of_heat_carrying_phonons_scattering": 23, "tunnelling_percent_of_conductivity": 5}, "structure": {"cell": {"a": 11.576, "c": 3.884}, "sites": [["Nb", "4e", 0.1255, 0.6255, 0.204], ["O", "4e", 0.1153, 0.6153, 0.7458], ["Br", "4e", 0.3933, 0.8933, 0.7381], ["Br", "8f", 0.1058, 0.8346, 0.2532]], "relaxed_in": "r²SCAN+rVV10", "starting_structure": "a calculated one from the Materials Project"}, "ground_state": {"method": "r²SCAN+rVV10", "program": "dft", "energy_above_hull_meV_per_atom": 0, "magnetic_order": "none"}, "notes_on_the_results": {"notes": ["The conductivity would be 49% higher without four-phonon scattering, and 12% lower in the relaxation-time approximation. The rise without four-phonon scattering is more than those collisions' share suggests, partly since it rests on modes with little other scattering, which are sampled coarsely.", "Our own correction for the longest sound waves, which phono3py's mesh samples poorly, gives 5% of the conductivity.", "The grains' walls are taken to scatter every phonon. The conductivity in grains includes 0.10 W/(m K) of tunnelling, which was calculated again with the walls' scattering added to the modes' widths. The values by axis within one grain include tunnelling.", "Tunnelling isn't calculated again for the mean values without four-phonon scattering and with one isotope of each element, but is held at 0.10 W/(m K).", "By the fitted force constants, the lowest optical mode at Γ is 20 cm⁻¹, moving the atoms mostly perpendicular to c, with 68% of its kinetic energy on Br (59% on Br2) and 28% on Nb; and the lowest mode of the waves that double the cell, at X, is 20 cm⁻¹, moving the atoms mostly perpendicular to c, with 68% of its kinetic energy on Br (48% on Br2 and 20% on Br1) and 27% on Nb. Under 40 cm⁻¹ the fit can be off by tens of cm⁻¹, and can hide a weak instability. A mode can be low because its atoms are heavy, so these shares needn't show which atom is held most loosely.", "A separate calculation of its harmonic spectrum, by frozen waves, found no imaginary mode at its own wavevectors."]}, "run_times": {"this_property": ["Drawing of randomly displaced supercells: 2 s on 4 vCPUs (AMD EPYC).", "r²SCAN+rVV10 single point, 68 runs: from 6 s (60 atoms, 2 k-points) to 25 s (100 atoms, 4 k-points) on 16 vCPUs (AMD EPYC), summing to 15 min.", "r²SCAN+rVV10 single point, 6 runs (60 atoms, 1 k-point): 16 to 18 s each on 4 vCPUs (AMD EPYC), summing to 1.7 min.", "r²SCAN DFPT permittivity and Born charges with their ground state (20 atoms, 32 k-points, further k-points of its own for the field's response): 31 s on 16 vCPUs (AMD EPYC).", "phono3py and FourPhonon, phonon Boltzmann transport with three-phonon scattering and randomly sampled four-phonon processes, after a fit of force constants to given forces (20 atoms, 325 three-phonon q-points): 2.5 min on 16 vCPUs (AMD EPYC).", "Together these used 4.9 vCPU-hours."]}}